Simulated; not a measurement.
{"formula": "TiRh3", "space_group": "Pm-3m", "property": "relaxed structure and ground state", "method": {"name": "PBE", "program": "dft", "in_general": "The crystal is relaxed with density functional theory in a plane-wave PAW code, using PBE, a GGA functional, with spin. DFT starts from a learned potential's guess (PET-MAD or PET-OMat) where that lies near the starting structure, and from the starting structure too where the guess goes far. A few collinear magnetic orders are tried wherever a moment survives, and the relaxation keeps the starting symmetry unless such an order lowers it. All this is at 0 K, for perfectly ordered crystals, without zero-point energy, spin–orbit coupling, a Hubbard U or long-range dispersion forces."}, "values": {"volume_Å3_per_atom": 14.25, "density_g_per_cm3": 10.39, "formation_energy_eV_per_atom": -0.627, "band_gap_eV": 0.0, "magnetic_order": "none"}, "structure": {"cell": {"a": 3.848}, "sites": [["Ti", "1a", 0, 0, 0], ["Rh", "3c", 0, 0.5, 0.5]], "relaxed_in": "PBE", "starting_structure": "a measured one from the Crystallography Open Database", "before_relaxation": {"space_group": "Pm-3m", "cell": {"a": 3.822}, "sites": [["Ti", "1a", 0, 0, 0], ["Rh", "3c", 0, 0.5, 0.5]]}}, "measured": ["Measured at an unlisted temperature: a = 3.822 Å (Transactions of the American Institute of Mining, Metallurgical and Petroleum Engineers 215, 976, 1959; COD 1537861). The relaxed volume is 2.0% larger."], "notes_on_the_results": {"notes": ["Relaxed TiRh₃: space group Pm-3m, 4 atoms in the primitive cell, 14.25 Å³ per atom, 10.39 g/cm³", "Neighbours: Ti has 12 Rh at 2.72 Å [cuboctahedron]. Rh has 4 Ti at 2.72 Å and 8 Rh at 2.72 Å [cuboctahedron]. The shortest Ti–Ti distance is 3.85 Å.", "Formation energy: −0.627 eV per atom, from hcp Ti (space group P6_3/mmc) and fcc Rh (space group Fm-3m).", "Magnetism: no moments. No lower state came from starting with parallel or opposed spins.", "Band gap (PBE): none, so it is a metal. The density of states at the Fermi level, averaged over about 0.1 eV, is 0.93 per eV per atom."]}, "run_times": {"this_calculation": ["PBE single point, 16 runs: from 4 s (4 atoms, 256 k-points, spin-polarised) to 17 s (8 atoms, 432 k-points, spin-polarised, light settings) on 4 vCPUs (Intel Xeon), summing to 1.8 min.", "PBE relaxation, 2 runs (4 atoms, 5 steps): 4 s (686 k-points) and 8 s (3,456 k-points) on 4 vCPUs (Intel Xeon).", "PBE single point with band energies (4 atoms, 686 k-points, bands at 140 k-points): 6 s on 4 vCPUs (Intel Xeon).", "Together these used 8.4 vCPU-minutes."]}}